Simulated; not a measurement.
{"material": "amorphous SiO₂/largely crystalline HfO₂ with an oxide layer of Mg, at 3.6×10¹⁴ cations/cm²", "family": "thinner and thicker dipole layers between amorphous silica and largely crystalline hafnia", "design": {"dopant": "Mg", "codopant": null, "share": 50, "cations": 4}, "added_cations_1e14_per_cm2": {"Mg": 3.63}, "method": "Learned potentials made this structure. NEP89 quenched the two films, and PET-MAD relaxed them, and then, with every mass set to 25 u, melted the middle of the stack at 5000 K, held it at 3200 K for 4.5 ps, cooled it to 1400 K in 9 ps and then to 100 K, and relaxed it. r²SCAN at 500 eV (PAW, Γ point, dipole correction) then relaxed it for up to 12 steps, towards 0.12 eV/Å. Atoms tagged 0 stayed where the potentials put them, and those tagged 2 moved as one body. The undoped stacks' and crystalline oxides' values were calculated beforehand in the DFT code, with the same PAW files. A threshold shift is the vacuum step of a blank, which is the same stack with a layer of HfO₂, less this stack's. The blank's layer has as many cations as this one. What HSE06 adds to the blank is taken from a blank with eight. No cell was tested for whether bonds still join the silica to the hafnia.", "check_against_measurements": "At this dose the method failed its check. With La, Al and Y, mean shifts from the blank were 0.165 V off, where predicting no shift gives 0.166, though the three came out in the measured order. From the stack with no layer, which wasn't the check's zero, they were 0.05 V off. The measured values were interpolated or scaled from other doses, and the other elements and quantities are unchecked at this one. Measured with Mg alone, in other stacks: −0.2 V (Ritzenthaler et al., ICICDT 2015) and −0.5 V (Sato et al., VLSI Symposium 2008), both at unknown doses.", "limits": "There is no silicon channel, gate metal or fixed charge, and the layer was put at the interface by hand. The potentials have no explicit long-range electrostatics. PET-MAD's energies favour large dipoles more than r²SCAN's do, so it probably exaggerates differences between layers. The slab's free faces can set its gap. The melt's height is fixed by an assumed volume for each oxide, which the added thickness mostly repeats.", "note": "This is one small glass. Its step scatters from glass to glass by 0.6 to 1.2 V, depending on the layer, so only the mean of many is a prediction. A state's shares are as the DFT code divides it among the atoms, and another division would give other shares.", "zero_of_the_shifts": "The blank only adds HfO₂ to HfO₂, which should shift nothing, yet its vacuum step lies 0.21 ± 0.05 V from that of the stack with no layer, for an unknown cause. So the zero of these shifts is unsure by about that much, and those from the blank were mostly more negative than the measured ones.", "threshold_shift_of_all_cells_V": {"mean": -0.235, "standard_error": 0.078, "cells": 127, "mean_from_the_stack_with_no_layer": -0.021}, "r2SCAN": {"vacuum_step_hafnia_less_silica_eV": -1.748, "slab_gap_eV": 3.972, "highest_filled_state_shares": {"O": 0.95, "Si": 0.03, "Hf": 0.0, "Mg": 0.02}, "lowest_empty_state_shares": {"O": 0.4, "Si": 0.0, "Hf": 0.6, "Mg": 0.0}, "threshold_shift_V": 0.238, "largest_force_left_eV_per_angstrom": 0.06, "dopants": {"Mg": {"effective_coordination_number": 3.9, "oxygen_bond_angstrom": 1.969, "share_of_its_oxygens_on_Si": 0.5, "share_of_its_oxygens_on_Hf": 0.71}}, "Si_O_Si_bridges": 44, "oxygens_on_one_Si": 10, "O_O_bonds": 0}, "structure_from_the_learned_potentials": {"cell_angstrom": [10.5, 10.5, 27.0], "elements": "O O O O O O Si O Si Si Si O O O O O Si Si Si O O O O O O Si Si Si O O O Si O O O O Si O O O O Si O O O O Si Si O O Si Si O O Si O O O O O Si Si Si Si O O O Si O O O Si O O Hf O O Hf O Hf O O O Hf O Hf O O O O Hf O Hf Hf Hf Hf O O O O O O Hf O O O Hf O Hf O O O O Hf O O Hf Hf O O O Hf O O Hf O Hf O O O Hf Hf O O O Hf Hf O O O O Hf O O O Mg Mg O O Mg O Mg", "tags": "10111001101101000101001001100010000101111001000010001111001111100101010121112212222122111221211121121122211112112222121221122112211122122111222111111111", "positions_angstrom": [[7.7, 2.488, 9.948], [5.072, 6.774, 6.472], [5.02, 6.801, 10.037], [7.839, 4.414, 11.609], [9.07, 8.712, 11.141], [7.881, 7.636, 6.135], [1.552, 8.604, 6.478], [6.45, 8.736, 10.915], [4.553, 5.266, 9.687], [4.148, 9.952, 6.31], [7.924, 9.858, 11.242], [4.871, 4.694, 13.867], [2.979, 3.093, 6.38], [1.4, 0.304, 11.959], [3.766, 5.393, 8.202], [9.77, 1.144, 8.567], [4.413, 2.364, 6.611], [1.906, 5.932, 14.854], [8.202, 1.289, 8.971], [3.856, 4.795, 11.127], [1.189, 4.68, 7.961], [5.832, 3.13, 6.303], [0.773, 8.406, 12.023], [2.469, 7.542, 7.342], [9.342, 5.638, 5.414], [0.094, 7.333, 13.065], [2.988, 0.073, 11.701], [9.357, 4.074, 5.861], [6.7, 7.83, 8.327], [0.802, 9.751, 7.341], [1.242, 6.532, 9.74], [0.252, 5.694, 8.822], [4.373, 0.968, 5.763], [9.897, 6.681, 7.822], [2.63, 5.498, 5.879], [7.722, 6.579, 10.356], [3.447, 0.871, 8.764], [5.639, 3.061, 11.824], [0.679, 9.702, 9.81], [5.911, 4.365, 9.582], [9.656, 6.238, 12.299], [7.42, 2.819, 6.583], [1.883, 1.278, 8.581], [4.049, 0.366, 12.897], [0.444, 3.66, 5.773], [4.423, 2.023, 8.199], [1.805, 4.212, 6.505], [0.62, 0.262, 8.58], [5.164, 8.231, 14.129], [3.784, 10.035, 7.903], [9.432, 7.019, 6.282], [6.34, 7.835, 6.749], [9.438, 0.417, 11.651], [9.717, 4.972, 9.869], [6.502, 7.476, 9.876], [3.107, 3.068, 13.029], [8.34, 2.939, 5.175], [7.462, 1.465, 7.516], [1.573, 6.646, 13.466], [3.612, 0.771, 10.362], [4.413, 3.945, 12.499], [8.804, 5.599, 11.048], [2.331, 2.968, 14.467], [3.541, 6.37, 6.927], [8.438, 3.956, 7.259], [7.659, 0.001, 9.758], [2.795, 9.296, 5.605], [6.769, 3.547, 10.735], [5.598, 9.187, 6.185], [7.109, 10.196, 12.662], [0.24, 7.899, 5.738], [10.483, 9.669, 11.281], [7.79, 3.003, 19.807], [3.435, 8.972, 11.462], [2.387, 6.498, 17.702], [8.929, 6.422, 16.353], [7.789, 10.004, 19.808], [3.951, 1.249, 20.304], [9.194, 1.164, 14.369], [1.286, 6.498, 21.399], [7.833, 1.251, 21.764], [10.318, 6.5, 20.005], [10.317, 3.0, 20.007], [7.402, 2.928, 17.625], [2.58, 4.749, 21.775], [1.286, 2.998, 21.4], [6.439, 4.716, 17.734], [3.276, 6.164, 15.712], [8.967, 1.226, 18.024], [7.833, 4.75, 21.762], [6.54, 2.997, 21.394], [3.745, 8.12, 18.019], [9.203, 4.749, 20.292], [2.466, 3.136, 17.741], [5.048, 4.675, 15.982], [7.55, 10.065, 17.703], [0.14, 1.248, 21.82], [0.725, 2.742, 16.951], [6.335, 10.116, 15.835], [5.394, 1.248, 21.825], [8.842, 3.176, 16.174], [3.757, 9.971, 16.189], [1.286, 9.997, 21.4], [0.139, 4.75, 21.821], [2.54, 6.502, 19.818], [3.338, 3.01, 15.787], [10.115, 4.657, 16.726], [8.921, 4.72, 18.258], [5.216, 9.287, 12.573], [10.316, 9.998, 20.009], [1.218, 4.874, 18.02], [3.36, 1.29, 18.089], [5.064, 9.998, 20.012], [6.54, 6.497, 21.393], [2.58, 1.252, 21.776], [5.393, 8.247, 21.825], [5.146, 8.462, 16.133], [9.203, 1.249, 20.292], [9.987, 8.099, 14.329], [2.538, 3.003, 19.817], [7.791, 6.502, 19.807], [7.419, 6.497, 17.673], [1.464, 4.376, 14.708], [2.581, 8.251, 21.774], [3.952, 8.248, 20.302], [8.96, 8.285, 18.173], [10.109, 8.244, 16.453], [5.393, 4.748, 21.825], [7.832, 8.25, 21.762], [1.206, 8.132, 17.806], [2.456, 9.857, 17.657], [10.047, 1.281, 16.128], [0.139, 8.247, 21.822], [5.064, 2.998, 20.012], [5.952, 2.89, 16.096], [6.54, 9.997, 21.394], [9.204, 8.248, 20.292], [0.87, 6.43, 16.02], [6.363, 1.184, 17.976], [6.44, 8.342, 17.764], [5.064, 6.497, 20.01], [3.951, 4.748, 20.304], [2.538, 10.004, 19.818], [3.779, 4.751, 17.944], [1.222, 1.827, 14.479], [7.824, 10.35, 14.498], [0.028, 1.326, 13.032], [8.849, 9.847, 16.134], [0.837, 10.244, 16.562], [4.973, 1.154, 16.488], [5.935, 6.506, 16.133], [2.17, 7.702, 10.758]]}, "structure_after_r2SCAN": {"cell_angstrom": [10.5, 10.5, 27.0], "elements": "O O O O O O Si O Si Si Si O O O O O Si Si Si O O O O O O Si Si Si O O O Si O O O O Si O O O O Si O O O O Si Si O O Si Si O O Si O O O O O Si Si Si Si O O O Si O O O Si O O Hf O O Hf O Hf O O O Hf O Hf O O O O Hf O Hf Hf Hf Hf O O O O O O Hf O O O Hf O Hf O O O O Hf O O Hf Hf O O O Hf O O Hf O Hf O O O Hf Hf O O O Hf Hf O O O O Hf O O O Mg Mg O O Mg O Mg", "tags": "10111001101101000101001001100010000101111001000010001111001111100101010121112212222122111221211121121122211112112222121221122112211122122111222111111111", "positions_angstrom": [[7.737, 2.475, 9.948], [5.072, 6.774, 6.472], [5.024, 6.752, 10.032], [7.811, 4.385, 11.588], [9.066, 8.674, 11.122], [7.881, 7.636, 6.135], [1.552, 8.604, 6.478], [6.46, 8.699, 10.862], [4.571, 5.223, 9.643], [4.148, 9.952, 6.31], [7.918, 9.829, 11.156], [4.837, 4.571, 13.711], [2.979, 3.093, 6.38], [1.39, 0.268, 11.884], [3.766, 5.393, 8.202], [9.77, 1.144, 8.567], [4.413, 2.364, 6.611], [1.956, 5.817, 14.635], [8.202, 1.289, 8.971], [3.842, 4.702, 11.026], [1.189, 4.68, 7.961], [5.832, 3.13, 6.303], [0.809, 8.362, 11.913], [2.469, 7.542, 7.342], [9.342, 5.638, 5.414], [0.146, 7.252, 12.907], [2.988, 0.064, 11.672], [9.357, 4.074, 5.861], [6.7, 7.83, 8.327], [0.802, 9.751, 7.341], [1.227, 6.505, 9.758], [0.252, 5.694, 8.822], [4.373, 0.968, 5.763], [9.897, 6.681, 7.822], [2.63, 5.498, 5.879], [7.729, 6.536, 10.307], [3.447, 0.871, 8.764], [5.629, 2.95, 11.712], [0.683, 9.658, 9.757], [5.94, 4.341, 9.524], [9.67, 6.154, 12.22], [7.42, 2.819, 6.583], [1.883, 1.278, 8.581], [4.016, 0.313, 12.904], [0.444, 3.66, 5.773], [4.423, 2.023, 8.199], [1.805, 4.212, 6.505], [0.62, 0.262, 8.58], [5.14, 8.07, 13.926], [3.784, 10.035, 7.903], [9.432, 7.019, 6.282], [6.34, 7.835, 6.749], [9.429, 0.396, 11.505], [9.711, 4.914, 9.821], [6.5, 7.427, 9.856], [3.08, 2.936, 12.825], [8.34, 2.939, 5.175], [7.462, 1.465, 7.516], [1.621, 6.535, 13.253], [3.629, 0.796, 10.36], [4.39, 3.828, 12.354], [8.789, 5.539, 10.991], [2.338, 2.848, 14.273], [3.541, 6.37, 6.927], [8.438, 3.956, 7.259], [7.632, -0.03, 9.684], [2.795, 9.296, 5.605], [6.767, 3.515, 10.69], [5.598, 9.187, 6.185], [7.087, 10.205, 12.546], [0.24, 7.899, 5.738], [10.485, 9.628, 11.221], [7.832, 2.841, 19.551], [3.456, 8.984, 11.359], [2.417, 6.358, 17.464], [8.976, 6.272, 16.098], [7.831, 9.842, 19.551], [3.993, 1.087, 20.048], [9.197, 1.078, 14.171], [1.328, 6.336, 21.143], [7.875, 1.089, 21.508], [10.36, 6.338, 19.749], [10.359, 2.838, 19.751], [7.45, 2.783, 17.375], [2.622, 4.587, 21.519], [1.328, 2.836, 21.144], [6.478, 4.564, 17.51], [3.323, 6.036, 15.496], [9.004, 1.08, 17.791], [7.875, 4.588, 21.506], [6.582, 2.836, 21.138], [3.791, 7.966, 17.768], [9.245, 4.587, 20.035], [2.497, 2.983, 17.504], [5.087, 4.53, 15.804], [7.572, 9.914, 17.468], [0.182, 1.086, 21.564], [0.753, 2.582, 16.763], [6.349, 9.95, 15.608], [5.436, 1.086, 21.569], [8.887, 3.043, 15.931], [3.779, 9.802, 15.938], [1.328, 9.836, 21.144], [0.181, 4.588, 21.565], [2.582, 6.34, 19.562], [3.358, 2.878, 15.566], [10.155, 4.52, 16.469], [8.962, 4.57, 18.001], [5.213, 9.266, 12.491], [10.358, 9.836, 19.752], [1.254, 4.732, 17.759], [3.402, 1.134, 17.836], [5.106, 9.836, 19.756], [6.582, 6.335, 21.137], [2.623, 1.09, 21.52], [5.435, 8.085, 21.569], [5.169, 8.287, 15.931], [9.245, 1.087, 20.036], [10.046, 8.021, 14.165], [2.58, 2.841, 19.56], [7.833, 6.34, 19.55], [7.474, 6.345, 17.419], [1.486, 4.265, 14.506], [2.623, 8.089, 21.517], [3.995, 8.086, 20.046], [8.992, 8.118, 17.927], [10.166, 8.129, 16.242], [5.435, 4.586, 21.568], [7.874, 8.088, 21.505], [1.249, 7.994, 17.596], [2.498, 9.711, 17.406], [10.09, 1.142, 15.903], [0.181, 8.085, 21.566], [5.106, 2.836, 19.756], [5.987, 2.742, 15.861], [6.582, 9.835, 21.138], [9.246, 8.086, 20.035], [0.92, 6.324, 15.789], [6.398, 1.033, 17.728], [6.479, 8.186, 17.538], [5.107, 6.336, 19.754], [3.993, 4.586, 20.047], [2.58, 9.842, 19.561], [3.816, 4.598, 17.707], [1.214, 1.729, 14.303], [7.847, 10.262, 14.321], [0.002, 1.355, 12.836], [8.886, 9.721, 15.915], [0.876, 10.088, 16.324], [5.014, 0.994, 16.227], [5.999, 6.351, 15.896], [2.225, 7.722, 10.637]]}, "run_times": ["melt and quench of 2 cells with the learned potential PET-MAD, 64 runs (152 atoms): 2,771 to 5,399 s each on 4 vCPUs (AMD EPYC, Intel Xeon).", "r²SCAN relaxation, 128 runs (152 atoms): 72 to 537 s each on 16 vCPUs (AMD EPYC, Intel Xeon).", "HSE06 single point, 4 runs (152 atoms): 340 to 747 s each on 16 vCPUs (AMD EPYC, Intel Xeon)."]}